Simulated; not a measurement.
{"material": "an amorphous solid of 10.0% Ga, 15.0% Ge, 75.0% Se by atoms", "nominal_atomic_percent": {"Ga": 10.0, "Ge": 15.0, "Se": 75.0}, "how_its_cells_were_made": "A learned potential (a NEP) cooled 6 melts of about 100 atoms (starting temperature 1200 K) at 0.7 K/ps, under 0.3 GPa, and another, PET-MAD, annealed them. VASP, in r²SCAN+rVV10 without spin, then relaxed each glass's atoms and volume at 0 K. The melts were cooled under a load, which was chosen to bring six trial glasses near their measured densities. So fast a quench leaves more disorder than a real glass has, and the composition may really crystallise or unmix.", "cell": "Number 5 of 6. One cell's values scatter about the glass's.", "atoms_in_the_cell": {"Ga": 10, "Ge": 15, "Se": 75}, "structure": {"method": "A learned potential's quench, last relaxed in r²SCAN+rVV10 by our DFT code.", "cubic_cell_side_angstrom": 14.388, "positions_angstrom": {"Ga": [[1.81, 5.01, 11.67], [13.98, 8.09, 2.17], [5.31, 11.69, 5.95], [8.13, 9.68, 11.38], [0.11, 10.1, 13.26], [7.56, 9.4, 7.31], [4.13, 8.75, 7.69], [4.14, 0.38, 7.32], [12.5, 7.76, 12.54], [1.6, 12.76, 14.32]], "Ge": [[0.33, 11.54, 2.38], [10.74, 2.68, 0.96], [7.68, 1.1, 14.38], [4.62, 13.97, 13.27], [1.16, 7.82, 9.29], [7.62, 13.24, 11.36], [13.71, 2.79, 6.6], [11.45, 3.97, 4.06], [3.02, 2.55, 9.32], [11.44, 0.8, 8.4], [13.78, 6.27, 5.25], [9.38, 6.44, 12.0], [7.88, 1.1, 8.0], [12.22, 9.59, 4.78], [7.02, 7.77, 14.26]], "Se": [[10.11, 4.52, 10.74], [0.69, 4.72, 6.51], [9.68, 14.28, 7.11], [7.95, 6.85, 1.87], [5.81, 9.12, 10.71], [7.51, 1.03, 10.35], [2.15, 7.36, 11.34], [6.45, 5.05, 2.11], [0.35, 6.04, 3.14], [9.9, 1.39, 2.87], [7.89, 4.33, 9.88], [5.07, 14.08, 2.62], [3.54, 6.65, 0.68], [9.69, 8.14, 10.41], [3.33, 12.96, 5.95], [2.35, 10.85, 13.16], [5.64, 1.71, 13.38], [13.53, 11.92, 0.33], [11.9, 3.1, 8.06], [6.66, 11.53, 7.87], [0.69, 4.75, 13.88], [9.06, 11.67, 10.44], [11.71, 8.7, 2.69], [0.63, 2.68, 2.08], [8.05, 9.82, 13.78], [9.25, 3.13, 4.3], [1.17, 10.25, 9.24], [7.35, 0.78, 2.37], [8.77, 13.61, 13.44], [13.33, 11.81, 4.38], [12.38, 1.07, 0.39], [11.47, 5.81, 5.5], [0.62, 0.94, 7.32], [4.41, 6.0, 2.76], [10.52, 10.67, 6.02], [11.37, 13.1, 3.69], [3.64, 0.31, 9.67], [4.63, 9.37, 5.32], [6.32, 0.64, 6.32], [6.99, 12.49, 4.25], [2.36, 0.28, 13.03], [2.12, 3.1, 0.32], [1.8, 13.32, 2.28], [10.71, 6.88, 13.86], [12.96, 2.15, 4.42], [4.17, 2.13, 2.59], [12.87, 9.89, 11.56], [8.86, 3.15, 14.02], [9.9, 8.98, 7.57], [11.63, 4.69, 1.8], [2.25, 2.27, 3.8], [5.15, 12.59, 0.75], [13.09, 0.06, 11.37], [4.81, 8.57, 0.16], [9.97, 12.11, 2.11], [8.12, 3.51, 7.73], [5.41, 12.37, 11.68], [7.09, 6.1, 12.55], [13.06, 5.89, 11.08], [13.14, 13.82, 7.51], [3.45, 10.67, 9.01], [6.2, 7.85, 8.75], [8.23, 10.84, 3.13], [0.97, 3.34, 10.19], [3.17, 2.6, 6.94], [13.3, 7.04, 9.05], [6.82, 8.5, 5.19], [2.49, 7.07, 7.49], [1.38, 9.55, 2.83], [4.12, 4.5, 12.23], [13.88, 8.52, 6.13], [13.49, 1.85, 12.81], [14.35, 7.84, 14.21], [4.68, 4.15, 10.0], [10.88, 0.48, 10.69]]}}, "density": {"method": "The volume that VASP's r²SCAN+rVV10 gave after the learned potential's quench.", "known_error": "It was about 4% under the measured density in 32 chalcogenide glasses and films.", "g_per_cm3": 4.3}, "thermal_conductivity": {"method": "Calculated by the harmonic theory of Allen and Feldman, in r²SCAN+rVV10 without spin, by our plane-wave PAW DFT code. That relaxed the cell's atoms again at its volume, to 0.003 eV/Å, and found its force constants by perturbation theory, at 420 eV and Γ. They were interpolated to 4×4×4 wavevectors. The long-ranged forces of the Born charges are left out in this cell, where the filled and empty levels at that k-point, which may be a defect's, lie within 0.5 eV, and the levels there are smeared by 0.05 eV. A mode's diffusivity sums its couplings to the others by the heat flux, and we gave that sum's delta function a Gaussian's standard deviation of 0.39 meV, which is four spacings of the lower half of the modes. The modes have Bose–Einstein statistics, and the structure is frozen at every temperature. Anharmonicity, the long free paths of sound waves, any electrons' heat and a film's interfaces are left out.", "known_error": "It usually reads low, and it failed its check on changes. For about 35 chalcogenide glasses and films at room temperature, it gave a median of about 0.75 of the measured value, and 0.6 to 1.15 for eight in ten. Most bulk selenides read about 0.7, as did Ge₂Sb₂Te₅, the best-measured film, while one laboratory's films and two Te-rich glasses mostly read high. It followed the changes among bulk Ge–Ga–Se glasses, but among like tellurides it did worse than assuming none. Other temperatures are unchecked, and many such glasses soften or crystallise below 600 K.", "at_300_k_w_per_m_k": 0.141, "along_x_y_and_z_at_300_k_w_per_m_k": [0.157, 0.13, 0.134], "by_temperature_w_per_m_k": {"100 K": 0.127, "150 K": 0.135, "200 K": 0.138, "250 K": 0.14, "300 K": 0.141, "400 K": 0.142, "500 K": 0.142, "600 K": 0.143}}, "run_times": ["r²SCAN+rVV10 relaxation, perturbation theory and Allen–Feldman sums in our DFT code (100 atoms): 3,691 s on 16 vCPUs (AMD EPYC)."]}